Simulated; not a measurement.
{"material": "amorphous SiO₂/largely crystalline HfO₂ with an oxide layer of 75% Rb and 25% U", "family": "dipole layers between amorphous silica and largely crystalline hafnia", "design": {"dopant": "Rb", "codopant": "U", "share": 25}, "added_cations_1e14_per_cm2": {"Rb": 5.44, "U": 1.81}, "method": "Learned potentials made this structure. NEP89 quenched the two films, and PET-MAD relaxed them, and then, with every mass set to 25 u, melted the middle of the stack at 5000 K, held it at 3200 K for 4.5 ps, cooled it to 1400 K in 9 ps and then to 100 K, and relaxed it. r²SCAN at 500 eV (PAW, Γ point, dipole correction) then relaxed it for up to 12 steps, towards 0.12 eV/Å. Atoms tagged 0 stayed where the potentials put them, and those tagged 2 moved as one body. The undoped stacks' and crystalline oxides' values were calculated beforehand in the DFT code, with the same PAW files. A threshold shift is the vacuum step of a blank, which is the same stack with a layer of HfO₂, less this stack's.", "check_against_measurements": "This method missed its check: for six elements, differences between mean shifts were 0.32 V off, where 0.25 was allowed and predicting no change gives 0.44. That supports a large change's direction, and not its size. The other quantities are unchecked. No measured shift was compared for Rb. No measured shift was compared for U.", "limits": "There is no silicon channel, gate metal or fixed charge, and the layer was put at the interface by hand. The potentials have no explicit long-range electrostatics. PET-MAD's energies favour large dipoles more than r²SCAN's do, so it probably exaggerates differences between layers. The slab's free faces can set its gap. The melt's height is fixed by an assumed volume for each oxide, which the added thickness mostly repeats.", "note": "This is one small glass. Its step scatters from glass to glass by 0.6 to 1.2 V, depending on the layer, so only the mean of many is a prediction. A state's shares are as the DFT code divides it among the atoms, and another division would give other shares.", "zero_of_the_shifts": "The blank only adds HfO₂ to HfO₂, which should shift nothing, yet its vacuum step lies 0.26 ± 0.05 V from that of the stack with no layer, for an unknown cause. So the zero of these shifts is unsure by about that much, and those from the blank were mostly more negative than the measured ones.", "threshold_shift_of_all_cells_V": {"mean": -1.321, "standard_error": 0.109, "cells": 113, "mean_from_the_stack_with_no_layer": -1.048}, "r2SCAN": {"vacuum_step_hafnia_less_silica_eV": -0.835, "slab_gap_eV": 1.853, "highest_filled_state_shares": {"O": 0.92, "Si": 0.0, "Hf": 0.06, "Rb": 0.01, "U": 0.01}, "lowest_empty_state_shares": {"O": 0.1, "Si": 0.0, "Hf": 0.0, "Rb": 0.0, "U": 0.9}, "threshold_shift_V": 0.087, "largest_force_left_eV_per_angstrom": 0.112, "dopants": {"Rb": {"effective_coordination_number": 6.19, "oxygen_bond_angstrom": 2.946, "share_of_its_oxygens_on_Si": 0.59, "share_of_its_oxygens_on_Hf": 0.47}, "U": {"effective_coordination_number": 4.7, "oxygen_bond_angstrom": 2.02, "share_of_its_oxygens_on_Si": 0.1, "share_of_its_oxygens_on_Hf": 0.7}}, "Si_O_Si_bridges": 44, "oxygens_on_one_Si": 8, "O_O_bonds": 0}, "structure_from_the_learned_potentials": {"cell_angstrom": [10.5, 10.5, 29.0], "elements": "O Si Si O Si Si O O O O O O O O Si Si O Si O O Si O Si O O O O O O O O O Si Si Si Si O Si O O O O O O O O O Si Si Si O O Si O Si Si Si O O Si O Si O O O O O O O O Si O O O O Hf O Hf Hf O O Hf O O Hf O O O O O O O O O Hf O O O O Hf Hf O Hf Hf Hf O O Hf O Hf O O Hf Hf Hf O Hf O Hf Hf O Hf O O O O O O O O O O O O Hf O O Hf O O Hf Hf O O Rb O Rb O O U O Rb U O Rb Rb O O Rb O O", "tags": "00111101010010011110101010000111100000111001111110000100010111100000100121211221211121122222111212121221122221222221121211111112212111122221121211111111111111111", "positions_angstrom": [[3.792, 8.636, 7.452], [7.759, 6.128, 5.719], [9.902, 3.064, 9.129], [8.68, 10.426, 11.78], [10.475, 8.75, 8.763], [2.474, 8.799, 10.68], [2.529, 9.743, 5.523], [3.416, 7.46, 10.741], [0.84, 8.974, 7.326], [9.584, 7.337, 8.864], [9.82, 1.981, 7.854], [0.315, 0.647, 5.834], [1.112, 8.476, 9.872], [5.934, 2.507, 5.428], [5.158, 8.145, 8.193], [8.638, 0.486, 10.31], [7.75, 4.547, 11.591], [3.204, 0.925, 8.905], [6.261, 4.441, 15.31], [5.305, 6.587, 7.811], [2.437, 3.692, 10.004], [7.894, 6.068, 7.33], [6.224, 4.22, 11.121], [7.062, 10.428, 5.382], [9.347, 2.005, 10.253], [6.581, 5.103, 5.27], [7.075, 1.338, 7.58], [5.059, 8.904, 5.145], [7.426, 7.683, 5.31], [5.531, 8.229, 9.747], [5.68, 7.845, 12.308], [6.998, 0.688, 9.905], [8.657, 4.359, 12.98], [0.003, 4.905, 5.858], [1.467, 10.311, 6.607], [2.9, 5.617, 5.652], [6.392, 8.9, 7.45], [5.436, 4.038, 5.736], [5.518, 3.647, 12.567], [5.559, 5.671, 10.728], [0.935, 3.573, 9.351], [0.161, 3.307, 5.704], [8.515, 2.015, 5.532], [8.967, 4.475, 9.208], [2.907, 2.112, 9.966], [3.635, 4.615, 9.38], [6.082, 3.073, 9.905], [6.382, 3.14, 16.362], [6.154, 1.688, 8.892], [7.073, 1.446, 5.962], [10.377, 5.223, 7.456], [4.625, 1.343, 8.16], [3.629, 8.592, 5.816], [10.2, 4.029, 12.762], [6.535, 8.962, 5.811], [9.963, 1.967, 6.234], [4.356, 5.309, 8.075], [2.315, 4.139, 11.518], [9.2, 5.596, 5.136], [6.236, 3.373, 14.006], [3.204, 10.08, 9.875], [5.047, 7.252, 11.009], [9.464, 9.951, 9.228], [1.372, 5.433, 5.184], [4.016, 4.548, 5.065], [2.956, 5.472, 7.277], [5.168, 4.098, 7.351], [2.117, 0.875, 7.681], [5.64, 2.221, 15.077], [3.246, 7.139, 5.244], [9.157, 5.873, 8.309], [7.737, 2.303, 16.597], [4.178, 7.431, 23.935], [7.772, 7.362, 16.301], [0.681, 10.245, 23.89], [8.083, 2.436, 18.586], [4.192, 9.118, 20.354], [0.68, 3.626, 22.4], [4.181, 8.877, 22.413], [7.811, 3.08, 13.678], [5.933, 5.04, 21.919], [2.355, 5.253, 19.763], [4.132, 0.46, 18.522], [1.794, 1.425, 19.792], [4.18, 3.625, 22.403], [9.412, 8.61, 18.333], [1.864, 9.541, 17.941], [5.932, 10.29, 21.929], [0.68, 4.991, 23.876], [7.678, 10.245, 23.89], [7.682, 4.992, 23.876], [2.431, 5.039, 21.92], [8.406, 5.668, 13.904], [2.666, 6.841, 18.67], [6.02, 4.988, 19.59], [7.678, 2.187, 23.931], [2.169, 4.061, 18.224], [7.678, 7.432, 23.934], [6.078, 3.545, 17.917], [5.929, 6.287, 23.506], [9.506, 5.126, 19.838], [4.178, 2.185, 23.934], [0.68, 8.879, 22.416], [9.402, 6.816, 15.319], [0.894, 2.62, 18.584], [2.431, 2.51, 22.118], [9.43, 7.764, 22.124], [7.68, 8.878, 22.414], [9.429, 10.291, 21.934], [5.804, 10.147, 19.606], [5.929, 7.764, 22.123], [2.43, 10.292, 21.931], [9.429, 6.286, 23.506], [9.428, 1.044, 23.515], [2.43, 6.287, 23.506], [0.664, 9.215, 20.264], [1.609, 4.88, 13.229], [0.68, 2.187, 23.93], [9.304, 10.01, 19.739], [5.93, 1.04, 23.512], [9.726, 1.185, 18.64], [0.923, 7.661, 18.075], [5.753, 6.417, 18.333], [7.361, 0.944, 19.642], [2.899, 6.692, 13.633], [10.369, 6.367, 16.955], [7.875, 6.214, 19.622], [9.429, 2.512, 22.12], [4.184, 10.243, 23.887], [0.463, 6.411, 19.712], [4.181, 4.991, 23.876], [1.931, 7.745, 16.072], [4.416, 9.714, 15.867], [0.697, 3.85, 20.334], [2.502, 10.14, 19.773], [9.431, 5.039, 21.918], [5.928, 2.512, 22.119], [7.679, 3.626, 22.401], [2.431, 7.765, 22.123], [4.205, 4.374, 20.195], [7.418, 7.673, 18.208], [2.43, 1.042, 23.513], [7.588, 8.959, 20.262], [0.68, 7.431, 23.934], [8.522, 7.667, 11.703], [0.46, 6.396, 13.974], [8.875, 0.495, 14.861], [10.122, 8.602, 14.721], [2.006, 10.241, 14.793], [1.676, 8.188, 14.189], [2.035, 9.174, 12.188], [5.56, 7.249, 14.863], [3.096, 0.269, 16.522], [1.815, 1.607, 16.928], [3.452, 5.299, 16.353], [5.644, 0.085, 12.314], [2.217, 3.695, 14.478], [6.326, 9.275, 17.978], [1.061, 1.443, 12.456], [7.671, 3.721, 20.187], [9.601, 3.782, 18.316]]}, "structure_after_r2SCAN": {"cell_angstrom": [10.5, 10.5, 29.0], "elements": "O Si Si O Si Si O O O O O O O O Si Si O Si O O Si O Si O O O O O O O O O Si Si Si Si O Si O O O O O O O O O Si Si Si O O Si O Si Si Si O O Si O Si O O O O O O O O Si O O O O Hf O Hf Hf O O Hf O O Hf O O O O O O O O O Hf O O O O Hf Hf O Hf Hf Hf O O Hf O Hf O O Hf Hf Hf O Hf O Hf Hf O Hf O O O O O O O O O O O O Hf O O Hf O O Hf Hf O O Rb O Rb O O U O Rb U O Rb Rb O O Rb O O", "tags": "00111101010010011110101010000111100000111001111110000100010111100000100121211221211121122222111212121221122221222221121211111112212111122221121211111111111111111", "positions_angstrom": [[3.792, 8.636, 7.452], [7.759, 6.128, 5.719], [9.878, 3.059, 9.122], [8.72, 10.368, 11.719], [10.453, 8.759, 8.741], [2.455, 8.823, 10.634], [2.529, 9.743, 5.523], [3.378, 7.473, 10.666], [0.84, 8.974, 7.326], [9.578, 7.341, 8.85], [9.82, 1.981, 7.854], [0.315, 0.647, 5.834], [1.076, 8.499, 9.861], [5.934, 2.507, 5.428], [5.158, 8.145, 8.193], [8.621, 0.47, 10.271], [7.624, 4.5, 11.465], [3.207, 0.934, 8.896], [6.013, 4.384, 15.139], [5.305, 6.587, 7.811], [2.406, 3.687, 9.982], [7.894, 6.068, 7.33], [6.1, 4.229, 10.992], [7.062, 10.428, 5.382], [9.314, 1.995, 10.233], [6.581, 5.103, 5.27], [7.075, 1.338, 7.58], [5.059, 8.904, 5.145], [7.426, 7.683, 5.31], [5.522, 8.26, 9.746], [5.604, 7.786, 12.306], [6.975, 0.689, 9.911], [8.447, 4.219, 12.868], [0.003, 4.905, 5.858], [1.467, 10.311, 6.607], [2.9, 5.617, 5.652], [6.392, 8.9, 7.45], [5.436, 4.038, 5.736], [5.31, 3.69, 12.382], [5.512, 5.709, 10.589], [0.915, 3.552, 9.317], [0.161, 3.307, 5.704], [8.515, 2.015, 5.532], [8.962, 4.477, 9.2], [2.893, 2.115, 9.957], [3.608, 4.601, 9.366], [6.027, 3.076, 9.801], [6.028, 3.048, 16.147], [6.139, 1.671, 8.877], [7.073, 1.446, 5.962], [10.377, 5.223, 7.456], [4.625, 1.343, 8.16], [3.629, 8.592, 5.816], [9.992, 3.887, 12.676], [6.535, 8.962, 5.811], [9.963, 1.967, 6.234], [4.356, 5.309, 8.075], [2.211, 4.154, 11.482], [9.2, 5.596, 5.136], [5.981, 3.349, 13.822], [3.197, 10.082, 9.838], [4.996, 7.262, 10.969], [9.431, 9.962, 9.155], [1.372, 5.433, 5.184], [4.016, 4.548, 5.065], [2.956, 5.472, 7.277], [5.168, 4.098, 7.351], [2.117, 0.875, 7.681], [5.273, 2.204, 14.835], [3.246, 7.139, 5.244], [9.157, 5.873, 8.309], [7.353, 2.167, 16.379], [3.77, 7.341, 23.687], [7.439, 7.249, 16.116], [0.272, 10.156, 23.642], [7.7, 2.336, 18.363], [3.786, 9.047, 20.103], [0.272, 3.536, 22.152], [3.772, 8.787, 22.165], [7.538, 2.946, 13.494], [5.524, 4.951, 21.67], [1.947, 5.194, 19.529], [3.751, 0.433, 18.293], [1.437, 1.381, 19.525], [3.771, 3.535, 22.154], [9.026, 8.543, 18.081], [1.507, 9.526, 17.679], [5.524, 10.2, 21.68], [0.271, 4.901, 23.627], [7.269, 10.155, 23.641], [7.274, 4.902, 23.627], [2.022, 4.949, 21.671], [8.165, 5.485, 13.822], [2.284, 6.819, 18.492], [5.623, 4.88, 19.354], [7.269, 2.097, 23.683], [1.764, 4.021, 17.981], [7.269, 7.342, 23.686], [5.676, 3.418, 17.694], [5.52, 6.197, 23.257], [9.106, 5.042, 19.6], [3.769, 2.095, 23.685], [0.272, 8.789, 22.167], [9.057, 6.764, 15.131], [0.501, 2.573, 18.342], [2.022, 2.421, 21.87], [9.022, 7.674, 21.875], [7.271, 8.788, 22.166], [9.02, 10.201, 21.685], [5.4, 10.046, 19.359], [5.52, 7.674, 21.874], [2.021, 10.202, 21.683], [9.02, 6.196, 23.257], [9.02, 0.954, 23.266], [2.021, 6.197, 23.257], [0.278, 9.134, 19.993], [1.328, 4.867, 13.112], [0.271, 2.097, 23.682], [8.898, 9.927, 19.492], [5.521, 0.95, 23.264], [9.352, 1.11, 18.416], [0.566, 7.617, 17.839], [5.377, 6.285, 18.068], [6.992, 0.807, 19.372], [2.563, 6.664, 13.54], [10.104, 6.289, 16.676], [7.467, 6.117, 19.416], [9.02, 2.422, 21.872], [3.775, 10.153, 23.639], [0.042, 6.336, 19.432], [3.772, 4.901, 23.627], [1.656, 7.711, 15.868], [4.059, 9.806, 15.64], [0.286, 3.775, 20.088], [2.096, 10.086, 19.555], [9.022, 4.949, 21.67], [5.519, 2.422, 21.871], [7.27, 3.536, 22.153], [2.022, 7.675, 21.875], [3.797, 4.307, 19.937], [7.023, 7.574, 18.012], [2.021, 0.952, 23.265], [7.186, 8.848, 19.997], [0.271, 7.342, 23.686], [8.408, 7.61, 11.625], [0.085, 6.468, 13.586], [9.334, 0.79, 15.002], [9.807, 8.587, 14.599], [1.619, 10.226, 14.652], [1.317, 8.176, 14.001], [2.02, 9.211, 12.133], [5.127, 7.358, 14.865], [2.715, 0.299, 16.338], [1.308, 1.568, 16.657], [3.189, 5.262, 16.216], [5.887, 0.022, 12.502], [1.896, 3.718, 14.406], [5.842, 9.106, 17.748], [1.02, 1.428, 12.284], [7.272, 3.614, 19.946], [9.193, 3.706, 18.062]]}, "run_times": ["melt and quench of 2 cells with the learned potential PET-MAD, 64 runs (161 atoms): 2,244 to 7,553 s each on 4 vCPUs (AMD EPYC, Intel Xeon).", "r²SCAN relaxation, 122 runs (161 atoms): 326 to 2,683 s each on 16 vCPUs (AMD EPYC, Intel Xeon).", "HSE06 single point, 2 runs (161 atoms): 611 to 837 s each on 16 vCPUs (AMD EPYC)."]}